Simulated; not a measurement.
{"formula": "Na4CuAuAs2", "space_group": "C2/m", "property": "Bader charges", "method": {"name": "r²SCAN, with Bader's analysis of the density", "program": "our DFT code", "known_error": "In our tests on over 100 crystals, our DFT code's and VASP's mean charges of an element differed by 0.01 e in the median, and by about 0.3 e at most, in perchlorates, where our DFT code's match a calculation with all the electrons."}, "notes": ["A Bader charge is not an oxidation state: in a salt it's usually smaller, and in an alloy it also counts how the atoms share the space.", "Our own script averages the atoms' charges, and gives any maximum of the density on a bond between two like atoms of a non-metal or metalloid to those atoms.", "The values leave out spin–orbit coupling.", "The remaining notes are on the crystal's structure and ground state.", "With spin–orbit coupling a gap in r²SCAN is usually too narrow, so it needn't be nearer the real one than the gap without."], "values": {"mean_charges_e": {"Na": 0.82, "Cu": -0.05, "Au": -0.73, "As": -1.24}, "mean_basin_volumes_Å3": {"Na": 10.1, "Cu": 21.1, "Au": 32.6, "As": 38.5}}, "structure": {"cell": {"a": 7.168, "b": 8.799, "c": 5.432, "beta": 91.37}, "sites": [["Na", "8j", 0.1483, 0.3235, 0.2533], ["Cu", "2a", 0, 0, 0], ["Au", "2c", 0, 0, 0.5], ["As", "4i", 0.2791, 0, 0.2313]], "relaxed_in": "r²SCAN", "starting_structure": "a calculated one from the Open Quantum Materials Database"}, "ground_state": {"method": "r²SCAN", "program": "our DFT code", "energy_above_hull_meV_per_atom": 0, "magnetic_order": "none"}, "notes_on_the_results": {"notes": ["The remaining notes are on the crystal's structure and ground state.", "At its size, the gap in r²SCAN is typically 20 to 40% too narrow, by our tests, and can be under half the real one."]}, "run_times": {"this_property": ["Our DFT code, r²SCAN single point with Bader charges (8 atoms, 240 k-points): 18 s on 4 vCPUs (AMD EPYC)."]}}